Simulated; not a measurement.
{"formula": "CoMo2S4", "space_group": "C2/c", "property": "orbital make-up of the electronic states", "method": {"name": "r²SCAN, with Löwdin's projections of the states", "program": "our DFT code", "known_error": "In our tests on 61 crystals, our DFT code and VASP agreed within 0.05 eV on a centre and 1 point on a share nine times in ten, but another choice of orbitals often changes a share by 10 to 60% of itself, and typically moves a centre by 0.1 eV, or by 0.3 for an early metal's d and 0.7 for a metal's p."}, "notes": ["Our DFT code projects the states on free atoms' orbitals, made orthogonal by Löwdin's method, and our own script averages over energy, so counts and shares are approximate.", "A shell's centre is the mean energy of the middle 80% of its filled states, over all its element's atoms, and its marks are the means around their 10% and 90% points. Its count includes its share of the bonds, so a formally empty shell has one too.", "Energies are from the valence-band top, and states are counted down to −12 eV, or −17 for Mo 4d and S 3p. A shell may have gaps between its marks, so its centre is a mean and needn't be a level. Weight in a distant band can pull a mark far out, and the centre too.", "The shares of the highest filled and the lowest empty state are means over any states that are degenerate with them. Those within 0.3 eV can differ, since a flatter band nearby can outweigh that state.", "The rest of the states lies in shells that aren't named, such as most elements' outer s, or in no orbital, as between the atoms. Most metals' empty p shells aren't projected on, so their neighbours' counts and shares take in part of that weight.", "The remaining notes are on the crystal's structure and ground state.", "A measured crystal that otherwise matches it is reported with a distortion to a lower symmetry, which the calculated one lacks.", "r²SCAN's large moments can open a gap in a chalcogenide or pnictide of Fe, Co or Ni that is really a metal, as FeSe is, though a real gap may also be over twice as wide.", "r²SCAN can choose the wrong magnetic order, or give one to a crystal that really has none.", "r²SCAN puts the magnetic metals Cr, Fe and Co too low in energy beside many of their compounds, so this crystal's energy above the hull may be too high."], "values": {"filled_shells": {"Co 3d": {"electrons_per_atom": 7.6, "centre_eV": -2.7, "lower_mark_eV": -5.2, "upper_mark_eV": -1.1}, "Mo 4d": {"electrons_per_atom": 5.2, "centre_eV": -3.23, "lower_mark_eV": null, "upper_mark_eV": -0.5}, "S 3p": {"electrons_per_atom": 4.5, "centre_eV": -4.43, "lower_mark_eV": -6.6, "upper_mark_eV": -1.8}}, "shares_within_0.3_eV_of_the_valence_band_top_percent": {"Mo 4d": 69, "S 3p": 15, "Co 3d": 11, "the rest": 5}, "shares_within_0.3_eV_of_the_conduction_band_bottom_percent": {"Co 3d": 56, "Mo 4d": 24, "S 3p": 15, "the rest": 4}, "shares_of_the_highest_filled_state_percent": {"Mo 4d": 53, "Co 3d": 21, "S 3p": 17, "the rest": 8}, "shares_of_the_lowest_empty_state_percent": {"Co 3d": 52, "Mo 4d": 26, "S 3p": 16, "the rest": 6}}, "structure": {"cell": {"a": 11.877, "b": 6.583, "c": 12.806, "beta": 115.98}, "sites": [["Co", "8f", 0.2395, 0.1257, 0.2466], ["Mo", "8f", 0.0912, 0.1528, 0.9928], ["Mo", "8f", 0.0993, 0.4014, 0.494], ["S", "8f", 0.0189, 0.1279, 0.1363], ["S", "8f", 0.0408, 0.3809, 0.6497], ["S", "8f", 0.2334, 0.131, 0.884], ["S", "8f", 0.2467, 0.38, 0.3935]], "relaxed_in": "r²SCAN", "starting_structure": "a measured one from the Crystallography Open Database"}, "ground_state": {"method": "r²SCAN", "program": "our DFT code", "energy_above_hull_meV_per_atom": 75, "magnetic_order": "antiferromagnetic"}, "notes_on_the_results": {"notes": ["Part of Mo 4d lies far down, among the s bands, which pull its lower mark down to −8.3 eV, so that isn't given as a value.", "The remaining notes are on the crystal's structure and ground state.", "The crystal's relaxation began in space group Cc with 28 atoms in the primitive cell, and ended within 0.03 Å of the higher symmetry of space group C2/c."]}, "run_times": {"this_property": ["Our DFT code, r²SCAN single point with density of states (28 atoms, 6×6×6 k-mesh, 10×10×10 k-mesh for the density of states, spin-polarised): 15 min on 16 vCPUs (AMD EPYC)."]}}